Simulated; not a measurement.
{"material": "amorphous Ta₀.₉Sc₀.₁O₂.₀₆N₀.₂₃ on GaN", "family": "amorphous insulators on GaN and silicon carbide", "design": {"channel": "GaN", "host": "Ta", "guest": "Sc", "share": 0.1, "nitrogen": 0.1}, "what": "one periodic stack of amorphous Ta₀.₉Sc₀.₁O₂.₀₆N₀.₂₃ and GaN(0001), with two interfaces", "formula": "Ga120Sc3Ta29H18N128O74", "method": "Quenched from the melt with the learned potential PET-MAD, and partly relaxed in r²SCAN with the channel's inner planes held. The barriers use this stack's line-up, HSE06 edges for the channel, and dielectric-dependent PBE0 edges for the vibrating glass. The channel is two mirrored halves, whose backs are capped with hydrogen and face each other across a gap.", "check_against_measurements": {"summary": "Barriers for holes were compared with 18 photoemission values from three groups, mostly of simple oxides on GaN. A change of insulator within one group's values was 0.63 eV off, against 1.03 eV for predicting no change, but among the metal oxides alone it was hardly better than predicting no change. Barriers for electrons failed the same check (1.6 eV off, no better than no change), and oxynitrides, the interface's own dipole and the other properties are unchecked.", "properties": {"barrier for holes": {"bar": "missed, with an error in a change of 0.63 eV, where 0.5 was allowed and predicting no change gives 1.03", "least_change_taken_as_resolved": "0.65 eV"}}, "failed": {"barrier for electrons": "an error in a change of 1.63 eV, against a bar of 0.50 and 1.60 for predicting no change"}}, "known_limit": "Against 12 measured cases on GaN and SiC, ten of this method's conduction edges were within about 0.8 eV, as often high as low. MgO's was about 3 eV too low, and that of an oxide of Al and Ti 1.5 eV too high. So a change in the barrier for electrons between insulators was no better than predicting none.", "caveats": ["By our own rule, a cell is partly crystallised if its cations' strongest Bragg peak is over half a perfect crystal's. Glassy ones have 0.15 to 0.4 of it, and some lie between.", "The hybrid's gaps of these glasses can miss those of real films by about 2 eV either way. Silica's is 9.9 eV against a measured 8.9 (Afanas'ev and Stesmans, 2000), and MgO's barriers on GaN are 2.3 eV for holes and 0.1 for electrons, against a measured 1.2 and 2.8 (Supardan and colleagues, 2019)."], "against_photoemission": "This very pair wasn't compared. In the check's Ta₂O₅ on GaN, the insulator's conduction edge over the channel's valence edge is 0.78 eV above one group's measured value, and the barrier for holes is 0.44 eV above one group's measured value. Nitrogen moves the valence edge, and this design may miss by another amount.", "quench_ps": 13.8, "partly_crystallised": false, "strongest_bragg_peak_of_the_cations": 0.291, "barriers_ev": {"electrons": 1.246, "holes": 0.549}, "r2scan_gap_at_one_k_point_ev": 2.167, "largest_force_left_ev_angstrom": 0.138, "structure_from_learned_potential": {"lattice_angstrom": [[9.567, 5.524, 0.0], [-9.567, 5.524, 0.0], [0.0, 0.0, 47.472]], "sites_fractional": [["Ga", 0.0061, 0.5067, 0.5902], ["Ga", 0.1746, 0.8398, 0.5919], ["Ga", 0.0019, 0.003, 0.5912], ["Ga", 0.166, 0.3344, 0.5922], ["Ga", 0.3357, 0.6683, 0.5915], ["Ga", 0.3385, 0.1694, 0.5907], ["Ga", 0.5002, 0.5053, 0.5908], ["Ga", 0.6715, 0.8379, 0.5878], ["Ga", 0.5029, 0.0034, 0.5923], ["Ga", 0.6752, 0.3402, 0.5915], ["Ga", 0.8358, 0.6699, 0.5912], ["Ga", 0.8347, 0.171, 0.5894], ["N", 0.1724, 0.6731, 0.5774], ["N", 0.3389, 0.0034, 0.5772], ["N", 0.1704, 0.1697, 0.5783], ["N", 0.3303, 0.4995, 0.5775], ["N", 0.5011, 0.8361, 0.5777], ["N", 0.5057, 0.3396, 0.5787], ["N", 0.6698, 0.669, 0.5773], ["N", 0.8387, 0.0053, 0.5762], ["N", 0.6665, 0.1692, 0.5778], ["N", 0.8392, 0.5064, 0.5766], ["N", 0.0049, 0.8375, 0.5789], ["N", 0.0029, 0.3383, 0.5774], ["Ga", 0.1676, 0.6677, 0.5365], ["Ga", 0.3341, 0.9999, 0.5364], ["Ga", 0.1672, 0.1673, 0.5368], ["Ga", 0.3323, 0.4997, 0.5365], ["Ga", 0.4991, 0.8338, 0.5364], ["Ga", 0.5011, 0.3342, 0.5369], ["Ga", 0.6672, 0.6663, 0.5361], ["Ga", 0.8347, 0.001, 0.5356], ["Ga", 0.666, 0.1667, 0.5365], ["Ga", 0.8342, 0.5009, 0.5362], ["Ga", 0.001, 0.8338, 0.537], ["Ga", 0.0009, 0.3344, 0.5363], ["N", 0.0, 0.5, 0.5228], ["N", 0.1667, 0.8333, 0.5228], ["N", 0.0, 0.0, 0.5228], ["N", 0.1667, 0.3333, 0.5228], ["N", 0.3333, 0.6667, 0.5228], ["N", 0.3333, 0.1667, 0.5228], ["N", 0.5, 0.5, 0.5228], ["N", 0.6667, 0.8333, 0.5228], ["N", 0.5, 0.0, 0.5228], ["N", 0.6667, 0.3333, 0.5228], ["N", 0.8333, 0.6667, 0.5228], ["N", 0.8333, 0.1667, 0.5228], ["Ga", 0.0, 0.5, 0.4816], ["Ga", 0.1667, 0.8333, 0.4816], ["Ga", 0.0, 0.0, 0.4816], ["Ga", 0.1667, 0.3333, 0.4816], ["Ga", 0.3333, 0.6667, 0.4816], ["Ga", 0.3333, 0.1667, 0.4816], ["Ga", 0.5, 0.5, 0.4816], ["Ga", 0.6667, 0.8333, 0.4816], ["Ga", 0.5, 0.0, 0.4816], ["Ga", 0.6667, 0.3333, 0.4816], ["Ga", 0.8333, 0.6667, 0.4816], ["Ga", 0.8333, 0.1667, 0.4816], ["N", 0.1667, 0.6667, 0.4681], ["N", 0.3333, 1.0, 0.4681], ["N", 0.1667, 0.1667, 0.4681], ["N", 0.3333, 0.5, 0.4681], ["N", 0.5, 0.8333, 0.4681], ["N", 0.5, 0.3333, 0.4681], ["N", 0.6667, 0.6667, 0.4681], ["N", 0.8333, 1.0, 0.4681], ["N", 0.6667, 0.1667, 0.4681], ["N", 0.8333, 0.5, 0.4681], ["N", 0.0, 0.8333, 0.4681], ["N", 1.0, 0.3333, 0.4681], ["Ga", 0.1667, 0.6667, 0.4269], ["Ga", 0.3333, 1.0, 0.4269], ["Ga", 0.1667, 0.1667, 0.4269], ["Ga", 0.3333, 0.5, 0.4269], ["Ga", 0.5, 0.8333, 0.4269], ["Ga", 0.5, 0.3333, 0.4269], ["Ga", 0.6667, 0.6667, 0.4269], ["Ga", 0.8333, 1.0, 0.4269], ["Ga", 0.6667, 0.1667, 0.4269], ["Ga", 0.8333, 0.5, 0.4269], ["Ga", 0.0, 0.8333, 0.4269], ["Ga", 1.0, 0.3333, 0.4269], ["N", 0.0, 0.5, 0.4134], ["N", 0.1667, 0.8333, 0.4134], ["N", 0.0, 0.0, 0.4134], ["N", 0.1667, 0.3333, 0.4134], ["N", 0.3333, 0.6667, 0.4134], ["N", 0.3333, 0.1667, 0.4134], ["N", 0.5, 0.5, 0.4134], ["N", 0.6667, 0.8333, 0.4134], ["N", 0.5, 0.0, 0.4134], ["N", 0.6667, 0.3333, 0.4134], ["N", 0.8333, 0.6667, 0.4134], ["N", 0.8333, 0.1667, 0.4134], ["Ga", 0.0, 0.5, 0.3722], ["Ga", 0.1667, 0.8333, 0.3722], ["Ga", 0.0, 0.0, 0.3722], ["Ga", 0.1667, 0.3333, 0.3722], ["Ga", 0.3333, 0.6667, 0.3722], ["Ga", 0.3333, 0.1667, 0.3722], ["Ga", 0.5, 0.5, 0.3722], ["Ga", 0.6667, 0.8333, 0.3722], ["Ga", 0.5, 0.0, 0.3722], ["Ga", 0.6667, 0.3333, 0.3722], ["Ga", 0.8333, 0.6667, 0.3722], ["Ga", 0.8333, 0.1667, 0.3722], ["N", 0.1667, 0.6667, 0.3587], ["N", 0.3333, 1.0, 0.3587], ["N", 0.1667, 0.1667, 0.3587], ["N", 0.3333, 0.5, 0.3587], ["N", 0.5, 0.8333, 0.3587], ["N", 0.5, 0.3333, 0.3587], ["N", 0.6667, 0.6667, 0.3587], ["N", 0.8333, 1.0, 0.3587], ["N", 0.6667, 0.1667, 0.3587], ["N", 0.8333, 0.5, 0.3587], ["N", 0.0, 0.8333, 0.3587], ["N", 1.0, 0.3333, 0.3587], ["H", 0.3333, 1.0, 0.3372], ["H", 0.1667, 0.1667, 0.3372], ["H", 0.3333, 0.5, 0.3372], ["H", 0.5, 0.8333, 0.3372], ["H", 0.6667, 0.6667, 0.3372], ["H", 0.6667, 0.1667, 0.3372], ["H", 0.8333, 0.5, 0.3372], ["H", 0.0, 0.8333, 0.3372], ["H", 1.0, 0.3333, 0.3372], ["Ga", 0.9992, 0.4988, 0.0006], ["Ga", 0.159, 0.8324, 0.0009], ["Ga", 0.9995, 0.0015, 0.9988], ["Ga", 0.1621, 0.3309, 0.0001], ["Ga", 0.3249, 0.6657, 0.9976], ["Ga", 0.3312, 0.1726, 0.9982], ["Ga", 0.499, 0.5037, 0.0003], ["Ga", 0.6656, 0.8354, 0.0], ["Ga", 0.4991, 0.002, 0.9999], ["Ga", 0.6591, 0.3323, 0.0025], ["Ga", 0.8324, 0.6693, 0.0032], ["Ga", 0.83, 0.1685, 0.0055], ["N", 0.1633, 0.6671, 0.0138], ["N", 0.3302, 0.0024, 0.0113], ["N", 0.1659, 0.1682, 0.0134], ["N", 0.3291, 0.5016, 0.0119], ["N", 0.4941, 0.8305, 0.0122], ["N", 0.4948, 0.3357, 0.0145], ["N", 0.6642, 0.6699, 0.0138], ["N", 0.8322, 0.9995, 0.0142], ["N", 0.6603, 0.1675, 0.0155], ["N", 0.8313, 0.4981, 0.0144], ["N", 0.9976, 0.8364, 0.0147], ["N", 0.0002, 0.3354, 0.0152], ["Ga", 0.1666, 0.6666, 0.0546], ["Ga", 0.3331, 0.001, 0.0538], ["Ga", 0.1668, 0.1668, 0.0543], ["Ga", 0.3325, 0.5006, 0.0539], ["Ga", 0.4987, 0.8323, 0.0539], ["Ga", 0.4986, 0.3334, 0.055], ["Ga", 0.666, 0.6671, 0.055], ["Ga", 0.8338, 0.9987, 0.055], ["Ga", 0.6651, 0.1667, 0.0559], ["Ga", 0.8336, 0.4993, 0.0552], ["Ga", 0.0003, 0.8345, 0.0552], ["Ga", 0.0012, 0.3346, 0.0556], ["N", 0.0, 0.5, 0.0682], ["N", 0.1667, 0.8333, 0.0682], ["N", 0.0, 0.0, 0.0682], ["N", 0.1667, 0.3333, 0.0682], ["N", 0.3333, 0.6667, 0.0682], ["N", 0.3333, 0.1667, 0.0682], ["N", 0.5, 0.5, 0.0682], ["N", 0.6667, 0.8333, 0.0682], ["N", 0.5, 0.0, 0.0682], ["N", 0.6667, 0.3333, 0.0682], ["N", 0.8333, 0.6667, 0.0682], ["N", 0.8333, 0.1667, 0.0682], ["Ga", 0.0, 0.5, 0.1094], ["Ga", 0.1667, 0.8333, 0.1094], ["Ga", 0.0, 0.0, 0.1094], ["Ga", 0.1667, 0.3333, 0.1094], ["Ga", 0.3333, 0.6667, 0.1094], ["Ga", 0.3333, 0.1667, 0.1094], ["Ga", 0.5, 0.5, 0.1094], ["Ga", 0.6667, 0.8333, 0.1094], ["Ga", 0.5, 0.0, 0.1094], ["Ga", 0.6667, 0.3333, 0.1094], ["Ga", 0.8333, 0.6667, 0.1094], ["Ga", 0.8333, 0.1667, 0.1094], ["N", 0.1667, 0.6667, 0.1229], ["N", 0.3333, 1.0, 0.1229], ["N", 0.1667, 0.1667, 0.1229], ["N", 0.3333, 0.5, 0.1229], ["N", 0.5, 0.8333, 0.1229], ["N", 0.5, 0.3333, 0.1229], ["N", 0.6667, 0.6667, 0.1229], ["N", 0.8333, 1.0, 0.1229], ["N", 0.6667, 0.1667, 0.1229], ["N", 0.8333, 0.5, 0.1229], ["N", 0.0, 0.8333, 0.1229], ["N", 1.0, 0.3333, 0.1229], ["Ga", 0.1667, 0.6667, 0.1641], ["Ga", 0.3333, 1.0, 0.1641], ["Ga", 0.1667, 0.1667, 0.1641], ["Ga", 0.3333, 0.5, 0.1641], ["Ga", 0.5, 0.8333, 0.1641], ["Ga", 0.5, 0.3333, 0.1641], ["Ga", 0.6667, 0.6667, 0.1641], ["Ga", 0.8333, 1.0, 0.1641], ["Ga", 0.6667, 0.1667, 0.1641], ["Ga", 0.8333, 0.5, 0.1641], ["Ga", 0.0, 0.8333, 0.1641], ["Ga", 1.0, 0.3333, 0.1641], ["N", 0.0, 0.5, 0.1776], ["N", 0.1667, 0.8333, 0.1776], ["N", 0.0, 0.0, 0.1776], ["N", 0.1667, 0.3333, 0.1776], ["N", 0.3333, 0.6667, 0.1776], ["N", 0.3333, 0.1667, 0.1776], ["N", 0.5, 0.5, 0.1776], ["N", 0.6667, 0.8333, 0.1776], ["N", 0.5, 0.0, 0.1776], ["N", 0.6667, 0.3333, 0.1776], ["N", 0.8333, 0.6667, 0.1776], ["N", 0.8333, 0.1667, 0.1776], ["Ga", 0.0, 0.5, 0.2188], ["Ga", 0.1667, 0.8333, 0.2188], ["Ga", 0.0, 0.0, 0.2188], ["Ga", 0.1667, 0.3333, 0.2188], ["Ga", 0.3333, 0.6667, 0.2188], ["Ga", 0.3333, 0.1667, 0.2188], ["Ga", 0.5, 0.5, 0.2188], ["Ga", 0.6667, 0.8333, 0.2188], ["Ga", 0.5, 0.0, 0.2188], ["Ga", 0.6667, 0.3333, 0.2188], ["Ga", 0.8333, 0.6667, 0.2188], ["Ga", 0.8333, 0.1667, 0.2188], ["N", 0.1667, 0.6667, 0.2323], ["N", 0.3333, 1.0, 0.2323], ["N", 0.1667, 0.1667, 0.2323], ["N", 0.3333, 0.5, 0.2323], ["N", 0.5, 0.8333, 0.2323], ["N", 0.5, 0.3333, 0.2323], ["N", 0.6667, 0.6667, 0.2323], ["N", 0.8333, 1.0, 0.2323], ["N", 0.6667, 0.1667, 0.2323], ["N", 0.8333, 0.5, 0.2323], ["N", 0.0, 0.8333, 0.2323], ["N", 1.0, 0.3333, 0.2323], ["H", 0.3333, 1.0, 0.2538], ["H", 0.1667, 0.1667, 0.2538], ["H", 0.3333, 0.5, 0.2538], ["H", 0.5, 0.8333, 0.2538], ["H", 0.6667, 0.6667, 0.2538], ["H", 0.6667, 0.1667, 0.2538], ["H", 0.8333, 0.5, 0.2538], ["H", 0.0, 0.8333, 0.2538], ["H", 1.0, 0.3333, 0.2538], ["O", 0.8328, 0.6476, 0.9651], ["O", 0.9575, 0.6157, 0.9158], ["O", 0.8346, 0.6594, 0.6305], ["O", 0.0306, 0.6592, 0.6737], ["Ta", 0.1591, 0.6951, 0.9368], ["O", 0.6823, 0.8609, 0.6261], ["O", 0.3701, 0.1118, 0.7922], ["O", 0.0916, 0.408, 0.7842], ["Ta", 0.8253, 0.5005, 0.9465], ["Ta", 0.8626, 0.5289, 0.6491], ["Ta", 0.9685, 0.4247, 0.7575], ["O", 0.8655, 0.935, 0.7317], ["O", 0.7676, 0.4471, 0.6838], ["Sc", 0.2179, 0.4832, 0.7146], ["Ta", 0.2007, 0.7092, 0.6569], ["O", 0.5787, 0.9855, 0.8149], ["N", 0.3434, 0.8699, 0.6799], ["O", 0.8805, 0.1095, 0.9234], ["O", 0.2896, 0.3888, 0.6843], ["O", 0.7218, 0.8418, 0.787], ["O", 0.8388, 0.1665, 0.628], ["O", 0.7386, 0.4495, 0.8686], ["N", 0.9872, 0.481, 0.9593], ["O", 0.0629, 0.3778, 0.9052], ["Ta", 0.7765, 0.372, 0.8362], ["O", 0.6461, 0.3558, 0.9635], ["O", 0.7915, 0.3025, 0.9233], ["O", 0.4482, 0.6931, 0.8919], ["O", 0.5844, 0.9685, 0.9078], ["O", 0.1946, 0.6609, 0.891], ["O", 0.3578, 0.2239, 0.9601], ["O", 0.6417, 0.4586, 0.7341], ["Ta", 0.9769, 0.1532, 0.6486], ["O", 0.7319, 0.3723, 0.6284], ["O", 0.9898, 0.0139, 0.6305], ["N", 0.5231, 0.7577, 0.675], ["O", 0.5069, 0.5123, 0.9613], ["N", 0.4753, 0.2089, 0.9051], ["O", 0.3692, 0.6584, 0.7281], ["Ta", 0.4231, 0.8416, 0.7161], ["O", 0.9765, 0.0595, 0.7855], ["O", 0.6117, 0.9757, 0.7221], ["Ta", 0.6678, 0.2902, 0.8948], ["Ta", 0.8884, 0.882, 0.7666], ["N", 0.9616, 0.412, 0.8454], ["O", 0.1744, 0.1299, 0.8963], ["O", 0.3046, 0.8685, 0.9212], ["Ta", 0.434, 0.0303, 0.8231], ["O", 0.7958, 0.5032, 0.809], ["O", 0.0704, 0.8947, 0.7678], ["O", 0.261, 0.4782, 0.8584], ["Ta", 0.3632, 0.0496, 0.6593], ["N", 0.1821, 0.2772, 0.7379], ["O", 0.7799, 0.9382, 0.846], ["Ta", 0.4876, 0.3701, 0.9379], ["O", 0.0219, 0.0049, 0.9617], ["O", 0.2139, 0.8537, 0.6307], ["O", 0.236, 0.2709, 0.8012], ["Ta", 0.4058, 0.8393, 0.8924], ["O", 0.515, 0.198, 0.6772], ["Sc", 0.8203, 0.0758, 0.7172], ["Ta", 0.4739, 0.5681, 0.868], ["O", 0.6841, 0.4737, 0.9173], ["O", 0.9165, 0.224, 0.7504], ["O", 0.7758, 0.0478, 0.6747], ["N", 0.3173, 0.8761, 0.7433], ["O", 0.3285, 0.664, 0.6306], ["O", 0.5431, 0.5081, 0.68], ["O", 0.6786, 0.8656, 0.9608], ["Ta", 0.3947, 0.2671, 0.8131], ["O", 0.4324, 0.3852, 0.85], ["O", 0.8946, 0.8315, 0.9072], ["O", 0.5454, 0.0227, 0.9624], ["O", 0.5116, 0.6815, 0.8353], ["O", 0.8073, 0.6802, 0.767], ["O", 0.0619, 0.6234, 0.769], ["Ta", 0.6157, 0.9247, 0.6535], ["O", 0.0357, 0.4692, 0.7218], ["O", 0.5956, 0.2358, 0.8184], ["O", 0.7821, 0.374, 0.763], ["O", 0.4109, 0.4119, 0.9038], ["Ta", 0.4129, 0.5734, 0.6605], ["O", 0.4028, 0.2639, 0.716], ["Ta", 0.6865, 0.0148, 0.9425], ["O", 0.025, 0.5403, 0.6292], ["Ta", 0.5823, 0.3852, 0.6974], ["O", 0.4049, 0.9168, 0.8587], ["O", 0.1205, 0.3156, 0.9616], ["O", 0.4781, 0.5335, 0.628], ["Ta", 0.1879, 0.8174, 0.7719], ["O", 0.2356, 0.5715, 0.6765], ["Ta", 0.3463, 0.2243, 0.8799], ["Ta", 0.2268, 0.218, 0.7023], ["O", 0.6887, 0.2004, 0.8648], ["O", 0.0262, 0.1646, 0.6886], ["Ta", 0.702, 0.4902, 0.7726], ["O", 0.2791, 0.6605, 0.9587], ["O", 0.53, 0.4257, 0.791], ["O", 0.9555, 0.7236, 0.8583], ["O", 0.1246, 0.7943, 0.9627], ["Sc", 0.0066, 0.0188, 0.9224], ["Ta", 0.6478, 0.8625, 0.8212], ["Ta", 0.9753, 0.3036, 0.9407], ["O", 0.5122, 0.0004, 0.6329], ["Ta", 0.8462, 0.6711, 0.8875], ["O", 0.2853, 0.8588, 0.8065], ["Ta", 0.1101, 0.4831, 0.8719], ["Ta", 0.0951, 0.2443, 0.7733], ["N", 0.3523, 0.127, 0.8462], ["O", 0.6595, 0.6353, 0.8757], ["O", 0.2255, 0.0646, 0.6811], ["O", 0.1304, 0.305, 0.6314], ["O", 0.3534, 0.1477, 0.6284], ["O", 0.8207, 0.1787, 0.967]]}, "structure_after_r2scan": {"lattice_angstrom": [[9.567, 5.524, 0.0], [-9.567, 5.524, 0.0], [0.0, 0.0, 47.472]], "sites_fractional": [["Ga", 0.0052, 0.504, 0.5905], ["Ga", 0.1747, 0.837, 0.592], ["Ga", 0.9999, 0.9995, 0.5904], ["Ga", 0.1637, 0.33, 0.5925], ["Ga", 0.3344, 0.6641, 0.5914], ["Ga", 0.3379, 0.167, 0.5908], ["Ga", 0.4992, 0.5022, 0.5909], ["Ga", 0.668, 0.8359, 0.5886], ["Ga", 0.5026, 0.0017, 0.5914], ["Ga", 0.6757, 0.3385, 0.5919], ["Ga", 0.8356, 0.6682, 0.5916], ["Ga", 0.8334, 0.1686, 0.5894], ["N", 0.1716, 0.6703, 0.5775], ["N", 0.3374, 0.001, 0.577], ["N", 0.1695, 0.1668, 0.5782], ["N", 0.3292, 0.4958, 0.5776], ["N", 0.4982, 0.8329, 0.5773], ["N", 0.5058, 0.3373, 0.5788], ["N", 0.6691, 0.6678, 0.5778], ["N", 0.8357, 0.002, 0.5762], ["N", 0.6668, 0.1686, 0.5775], ["N", 0.8392, 0.5052, 0.5768], ["N", 0.0048, 0.8346, 0.5788], ["N", 0.0023, 0.3362, 0.5775], ["Ga", 0.1675, 0.6674, 0.5366], ["Ga", 0.3338, 0.9997, 0.5364], ["Ga", 0.1673, 0.1672, 0.5368], ["Ga", 0.332, 0.4992, 0.5366], ["Ga", 0.4988, 0.8333, 0.5363], ["Ga", 0.5013, 0.334, 0.537], ["Ga", 0.6673, 0.6664, 0.5365], ["Ga", 0.8339, 0.0005, 0.5357], ["Ga", 0.6662, 0.1669, 0.5365], ["Ga", 0.8342, 0.5007, 0.5363], ["Ga", 0.0009, 0.8332, 0.537], ["Ga", 0.001, 0.3343, 0.5365], ["N", 0.0, 0.5, 0.5228], ["N", 0.1667, 0.8333, 0.5228], ["N", 0.0, 0.0, 0.5228], ["N", 0.1667, 0.3333, 0.5228], ["N", 0.3333, 0.6667, 0.5228], ["N", 0.3333, 0.1667, 0.5228], ["N", 0.5, 0.5, 0.5228], ["N", 0.6667, 0.8333, 0.5228], ["N", 0.5, 0.0, 0.5228], ["N", 0.6667, 0.3333, 0.5228], ["N", 0.8333, 0.6667, 0.5228], ["N", 0.8333, 0.1667, 0.5228], ["Ga", 0.0, 0.5, 0.4816], ["Ga", 0.1667, 0.8333, 0.4816], ["Ga", 0.0, 0.0, 0.4816], ["Ga", 0.1667, 0.3333, 0.4816], ["Ga", 0.3333, 0.6667, 0.4816], ["Ga", 0.3333, 0.1667, 0.4816], ["Ga", 0.5, 0.5, 0.4816], ["Ga", 0.6667, 0.8333, 0.4816], ["Ga", 0.5, 0.0, 0.4816], ["Ga", 0.6667, 0.3333, 0.4816], ["Ga", 0.8333, 0.6667, 0.4816], ["Ga", 0.8333, 0.1667, 0.4816], ["N", 0.1667, 0.6667, 0.4681], ["N", 0.3333, 1.0, 0.4681], ["N", 0.1667, 0.1667, 0.4681], ["N", 0.3333, 0.5, 0.4681], ["N", 0.5, 0.8333, 0.4681], ["N", 0.5, 0.3333, 0.4681], ["N", 0.6667, 0.6667, 0.4681], ["N", 0.8333, 1.0, 0.4681], ["N", 0.6667, 0.1667, 0.4681], ["N", 0.8333, 0.5, 0.4681], ["N", 0.0, 0.8333, 0.4681], ["N", 1.0, 0.3333, 0.4681], ["Ga", 0.1667, 0.6667, 0.4269], ["Ga", 0.3333, 1.0, 0.4269], ["Ga", 0.1667, 0.1667, 0.4269], ["Ga", 0.3333, 0.5, 0.4269], ["Ga", 0.5, 0.8333, 0.4269], ["Ga", 0.5, 0.3333, 0.4269], ["Ga", 0.6667, 0.6667, 0.4269], ["Ga", 0.8333, 1.0, 0.4269], ["Ga", 0.6667, 0.1667, 0.4269], ["Ga", 0.8333, 0.5, 0.4269], ["Ga", 0.0, 0.8333, 0.4269], ["Ga", 1.0, 0.3333, 0.4269], ["N", 0.0, 0.5, 0.4134], ["N", 0.1667, 0.8333, 0.4134], ["N", 0.0, 0.0, 0.4134], ["N", 0.1667, 0.3333, 0.4134], ["N", 0.3333, 0.6667, 0.4134], ["N", 0.3333, 0.1667, 0.4134], ["N", 0.5, 0.5, 0.4134], ["N", 0.6667, 0.8333, 0.4134], ["N", 0.5, 0.0, 0.4134], ["N", 0.6667, 0.3333, 0.4134], ["N", 0.8333, 0.6667, 0.4134], ["N", 0.8333, 0.1667, 0.4134], ["Ga", 0.0, 0.5, 0.3722], ["Ga", 0.1667, 0.8333, 0.3722], ["Ga", 0.0, 0.0, 0.3722], ["Ga", 0.1667, 0.3333, 0.3722], ["Ga", 0.3333, 0.6667, 0.3722], ["Ga", 0.3333, 0.1667, 0.3722], ["Ga", 0.5, 0.5, 0.3722], ["Ga", 0.6667, 0.8333, 0.3722], ["Ga", 0.5, 0.0, 0.3722], ["Ga", 0.6667, 0.3333, 0.3722], ["Ga", 0.8333, 0.6667, 0.3722], ["Ga", 0.8333, 0.1667, 0.3722], ["N", 0.1667, 0.6667, 0.3587], ["N", 0.3333, 1.0, 0.3587], ["N", 0.1667, 0.1667, 0.3587], ["N", 0.3333, 0.5, 0.3587], ["N", 0.5, 0.8333, 0.3587], ["N", 0.5, 0.3333, 0.3587], ["N", 0.6667, 0.6667, 0.3587], ["N", 0.8333, 1.0, 0.3587], ["N", 0.6667, 0.1667, 0.3587], ["N", 0.8333, 0.5, 0.3587], ["N", 0.0, 0.8333, 0.3587], ["N", 1.0, 0.3333, 0.3587], ["H", 0.3333, 1.0, 0.3372], ["H", 0.1667, 0.1667, 0.3372], ["H", 0.3333, 0.5, 0.3372], ["H", 0.5, 0.8333, 0.3372], ["H", 0.6667, 0.6667, 0.3372], ["H", 0.6667, 0.1667, 0.3372], ["H", 0.8333, 0.5, 0.3372], ["H", 0.0, 0.8333, 0.3372], ["H", 1.0, 0.3333, 0.3372], ["Ga", 1.0, 0.4967, 0.0002], ["Ga", 0.1603, 0.831, 0.9998], ["Ga", 0.0002, 0.9994, 0.998], ["Ga", 0.1628, 0.3291, 0.0003], ["Ga", 0.326, 0.6649, 0.9972], ["Ga", 0.3319, 0.1695, 0.9977], ["Ga", 0.4992, 0.5011, 0.9991], ["Ga", 0.6661, 0.8332, 0.0003], ["Ga", 0.5008, 0.0006, 0.9993], ["Ga", 0.6603, 0.3316, 0.0019], ["Ga", 0.8334, 0.6674, 0.0022], ["Ga", 0.8302, 0.1662, 0.0052], ["N", 0.1641, 0.6659, 0.0134], ["N", 0.3315, 0.0004, 0.0111], ["N", 0.1669, 0.1657, 0.0131], ["N", 0.3307, 0.5007, 0.0115], ["N", 0.495, 0.8292, 0.0122], ["N", 0.4955, 0.3341, 0.0139], ["N", 0.6645, 0.6666, 0.0132], ["N", 0.8331, 0.9978, 0.0141], ["N", 0.6612, 0.1666, 0.0151], ["N", 0.8322, 0.4969, 0.0141], ["N", 0.9986, 0.8341, 0.0141], ["N", 0.0003, 0.3333, 0.0151], ["Ga", 0.1667, 0.6667, 0.0544], ["Ga", 0.3332, 0.0006, 0.0536], ["Ga", 0.1668, 0.1662, 0.0541], ["Ga", 0.333, 0.5006, 0.0537], ["Ga", 0.4987, 0.8323, 0.0539], ["Ga", 0.4986, 0.3333, 0.0547], ["Ga", 0.666, 0.6665, 0.0546], ["Ga", 0.8341, 0.9986, 0.0549], ["Ga", 0.665, 0.1667, 0.0556], ["Ga", 0.8337, 0.4993, 0.055], ["Ga", 0.0003, 0.8342, 0.0547], ["Ga", 0.0011, 0.3344, 0.0555], ["N", 0.0, 0.5, 0.0682], ["N", 0.1667, 0.8333, 0.0682], ["N", 0.0, 0.0, 0.0682], ["N", 0.1667, 0.3333, 0.0682], ["N", 0.3333, 0.6667, 0.0682], ["N", 0.3333, 0.1667, 0.0682], ["N", 0.5, 0.5, 0.0682], ["N", 0.6667, 0.8333, 0.0682], ["N", 0.5, 0.0, 0.0682], ["N", 0.6667, 0.3333, 0.0682], ["N", 0.8333, 0.6667, 0.0682], ["N", 0.8333, 0.1667, 0.0682], ["Ga", 0.0, 0.5, 0.1094], ["Ga", 0.1667, 0.8333, 0.1094], ["Ga", 0.0, 0.0, 0.1094], ["Ga", 0.1667, 0.3333, 0.1094], ["Ga", 0.3333, 0.6667, 0.1094], ["Ga", 0.3333, 0.1667, 0.1094], ["Ga", 0.5, 0.5, 0.1094], ["Ga", 0.6667, 0.8333, 0.1094], ["Ga", 0.5, 0.0, 0.1094], ["Ga", 0.6667, 0.3333, 0.1094], ["Ga", 0.8333, 0.6667, 0.1094], ["Ga", 0.8333, 0.1667, 0.1094], ["N", 0.1667, 0.6667, 0.1229], ["N", 0.3333, 1.0, 0.1229], ["N", 0.1667, 0.1667, 0.1229], ["N", 0.3333, 0.5, 0.1229], ["N", 0.5, 0.8333, 0.1229], ["N", 0.5, 0.3333, 0.1229], ["N", 0.6667, 0.6667, 0.1229], ["N", 0.8333, 1.0, 0.1229], ["N", 0.6667, 0.1667, 0.1229], ["N", 0.8333, 0.5, 0.1229], ["N", 0.0, 0.8333, 0.1229], ["N", 1.0, 0.3333, 0.1229], ["Ga", 0.1667, 0.6667, 0.1641], ["Ga", 0.3333, 1.0, 0.1641], ["Ga", 0.1667, 0.1667, 0.1641], ["Ga", 0.3333, 0.5, 0.1641], ["Ga", 0.5, 0.8333, 0.1641], ["Ga", 0.5, 0.3333, 0.1641], ["Ga", 0.6667, 0.6667, 0.1641], ["Ga", 0.8333, 1.0, 0.1641], ["Ga", 0.6667, 0.1667, 0.1641], ["Ga", 0.8333, 0.5, 0.1641], ["Ga", 0.0, 0.8333, 0.1641], ["Ga", 1.0, 0.3333, 0.1641], ["N", 0.0, 0.5, 0.1776], ["N", 0.1667, 0.8333, 0.1776], ["N", 0.0, 0.0, 0.1776], ["N", 0.1667, 0.3333, 0.1776], ["N", 0.3333, 0.6667, 0.1776], ["N", 0.3333, 0.1667, 0.1776], ["N", 0.5, 0.5, 0.1776], ["N", 0.6667, 0.8333, 0.1776], ["N", 0.5, 0.0, 0.1776], ["N", 0.6667, 0.3333, 0.1776], ["N", 0.8333, 0.6667, 0.1776], ["N", 0.8333, 0.1667, 0.1776], ["Ga", 0.0, 0.5, 0.2188], ["Ga", 0.1667, 0.8333, 0.2188], ["Ga", 0.0, 0.0, 0.2188], ["Ga", 0.1667, 0.3333, 0.2188], ["Ga", 0.3333, 0.6667, 0.2188], ["Ga", 0.3333, 0.1667, 0.2188], ["Ga", 0.5, 0.5, 0.2188], ["Ga", 0.6667, 0.8333, 0.2188], ["Ga", 0.5, 0.0, 0.2188], ["Ga", 0.6667, 0.3333, 0.2188], ["Ga", 0.8333, 0.6667, 0.2188], ["Ga", 0.8333, 0.1667, 0.2188], ["N", 0.1667, 0.6667, 0.2323], ["N", 0.3333, 1.0, 0.2323], ["N", 0.1667, 0.1667, 0.2323], ["N", 0.3333, 0.5, 0.2323], ["N", 0.5, 0.8333, 0.2323], ["N", 0.5, 0.3333, 0.2323], ["N", 0.6667, 0.6667, 0.2323], ["N", 0.8333, 1.0, 0.2323], ["N", 0.6667, 0.1667, 0.2323], ["N", 0.8333, 0.5, 0.2323], ["N", 0.0, 0.8333, 0.2323], ["N", 1.0, 0.3333, 0.2323], ["H", 0.3333, 1.0, 0.2538], ["H", 0.1667, 0.1667, 0.2538], ["H", 0.3333, 0.5, 0.2538], ["H", 0.5, 0.8333, 0.2538], ["H", 0.6667, 0.6667, 0.2538], ["H", 0.6667, 0.1667, 0.2538], ["H", 0.8333, 0.5, 0.2538], ["H", 0.0, 0.8333, 0.2538], ["H", 1.0, 0.3333, 0.2538], ["O", 0.8362, 0.6418, 0.9642], ["O", 0.9653, 0.6104, 0.9147], ["O", 0.8406, 0.6595, 0.6309], ["O", 0.0379, 0.6538, 0.6741], ["Ta", 0.1674, 0.6944, 0.9356], ["O", 0.6563, 0.8558, 0.6264], ["O", 0.4068, 0.1177, 0.7899], ["O", 0.0691, 0.3627, 0.7833], ["Ta", 0.8314, 0.496, 0.9453], ["Ta", 0.8653, 0.5283, 0.65], ["Ta", 0.9482, 0.3842, 0.756], ["O", 0.8498, 0.8908, 0.7283], ["O", 0.7654, 0.4501, 0.6845], ["Sc", 0.2151, 0.4542, 0.7157], ["Ta", 0.2052, 0.6994, 0.6563], ["O", 0.522, 0.8986, 0.8037], ["N", 0.376, 0.864, 0.6754], ["O", 0.8791, 0.0964, 0.9236], ["O", 0.2722, 0.3617, 0.6834], ["O", 0.7112, 0.7943, 0.7824], ["O", 0.8376, 0.1674, 0.6278], ["O", 0.7478, 0.4239, 0.8641], ["N", 0.9897, 0.4749, 0.9593], ["O", 0.0653, 0.3565, 0.9058], ["Ta", 0.79, 0.3234, 0.8356], ["O", 0.6511, 0.3511, 0.9626], ["O", 0.8011, 0.3019, 0.9234], ["O", 0.4557, 0.677, 0.8882], ["O", 0.583, 0.9432, 0.9078], ["O", 0.2032, 0.6439, 0.8903], ["O", 0.3605, 0.2108, 0.9592], ["O", 0.6209, 0.4487, 0.7358], ["Ta", 0.9663, 0.1395, 0.648], ["O", 0.736, 0.3738, 0.6287], ["O", 0.9759, 0.0003, 0.6293], ["N", 0.5245, 0.7342, 0.6761], ["O", 0.5065, 0.4985, 0.96], ["N", 0.484, 0.1934, 0.9041], ["O", 0.381, 0.6184, 0.7291], ["Ta", 0.425, 0.7944, 0.7138], ["O", 0.9703, 0.0125, 0.783], ["O", 0.6034, 0.9341, 0.7227], ["Ta", 0.678, 0.2816, 0.8939], ["Ta", 0.8828, 0.8422, 0.7628], ["N", 0.9768, 0.3804, 0.8453], ["O", 0.178, 0.1064, 0.8952], ["O", 0.3085, 0.8591, 0.9178], ["Ta", 0.4367, 0.0036, 0.8181], ["O", 0.8135, 0.4269, 0.8021], ["O", 0.0672, 0.8617, 0.7572], ["O", 0.2627, 0.4441, 0.8595], ["Ta", 0.3724, 0.0435, 0.6577], ["N", 0.1674, 0.2415, 0.7367], ["O", 0.744, 0.9128, 0.8395], ["Ta", 0.4912, 0.356, 0.9371], ["O", 0.0195, 0.9959, 0.9608], ["O", 0.2162, 0.8452, 0.6308], ["O", 0.2244, 0.2367, 0.799], ["Ta", 0.4099, 0.8208, 0.8896], ["O", 0.5194, 0.1906, 0.6769], ["Sc", 0.8118, 0.0403, 0.7159], ["Ta", 0.4759, 0.542, 0.8666], ["O", 0.6914, 0.4638, 0.9149], ["O", 0.8968, 0.1777, 0.7506], ["O", 0.758, 0.0334, 0.6739], ["N", 0.3035, 0.8248, 0.7374], ["O", 0.323, 0.648, 0.6307], ["O", 0.5308, 0.4867, 0.6806], ["O", 0.6778, 0.8532, 0.9609], ["Ta", 0.3854, 0.2452, 0.8123], ["O", 0.4312, 0.3566, 0.8494], ["O", 0.8953, 0.8197, 0.9044], ["O", 0.5464, 0.0136, 0.9619], ["O", 0.5, 0.6302, 0.8315], ["O", 0.822, 0.6444, 0.7702], ["O", 0.0522, 0.583, 0.7653], ["Ta", 0.5878, 0.9084, 0.6556], ["O", 0.0227, 0.4172, 0.7208], ["O", 0.6278, 0.161, 0.8187], ["O", 0.7613, 0.3388, 0.7515], ["O", 0.4136, 0.3897, 0.9026], ["Ta", 0.4093, 0.5532, 0.6615], ["O", 0.3934, 0.2452, 0.7145], ["Ta", 0.6854, 0.0005, 0.9421], ["O", 0.027, 0.536, 0.6295], ["Ta", 0.5782, 0.3725, 0.6987], ["O", 0.4181, 0.8966, 0.8552], ["O", 0.1211, 0.3082, 0.9621], ["O", 0.4745, 0.5184, 0.6284], ["Ta", 0.1746, 0.7786, 0.7661], ["O", 0.2438, 0.5718, 0.6796], ["Ta", 0.3506, 0.1982, 0.8787], ["Ta", 0.2154, 0.1878, 0.7009], ["O", 0.7108, 0.179, 0.8686], ["O", 0.0131, 0.1335, 0.6876], ["Ta", 0.7028, 0.4554, 0.7717], ["O", 0.284, 0.6583, 0.9582], ["O", 0.5481, 0.4035, 0.7958], ["O", 0.9597, 0.7093, 0.8562], ["O", 0.1331, 0.7946, 0.9614], ["Sc", 0.0058, 0.0052, 0.9212], ["Ta", 0.6207, 0.8101, 0.8145], ["Ta", 0.9749, 0.2932, 0.9411], ["O", 0.5107, 0.0049, 0.631], ["Ta", 0.8512, 0.658, 0.8853], ["O", 0.2656, 0.8493, 0.8007], ["Ta", 0.1189, 0.4608, 0.8725], ["Ta", 0.0753, 0.2025, 0.7715], ["N", 0.3585, 0.1056, 0.8434], ["O", 0.6641, 0.6124, 0.8727], ["O", 0.2255, 0.04, 0.6801], ["O", 0.1239, 0.2906, 0.6313], ["O", 0.3532, 0.1444, 0.6284], ["O", 0.8196, 0.1684, 0.9668]]}, "definitions": "The barrier for holes is the channel's valence edge less the insulator's, and that for electrons is the insulator's conduction edge less the channel's. By our own rule, the glass's valence edge passes over one filled level for every 20 anions, which in oxides usually puts it 0.2 to 0.7 eV under the highest, and with nitrogen can put it further. Its conduction edge passes over up to as many empty levels that are spread over fewer than ten atoms.", "run_times": ["r²SCAN and HSE06 on the channel's crystal (4 atoms): 11 s on 16 vCPUs (Intel Xeon).", "melt, quench and vibrations of the glass with PET-MAD, 6 runs (99 atoms): 1,465 to 2,096 s each on 4 vCPUs (AMD EPYC, Intel Xeon).", "r²SCAN relaxation of the glass in the DFT code, 6 runs (99 atoms): 204 to 441 s each on 16 vCPUs (AMD EPYC, Intel Xeon).", "levels of the glass in the DFT code, once with HSE06 and twice with dielectric-dependent PBE0, 6 runs (99 atoms): 204 to 468 s each on 16 vCPUs (AMD EPYC, Intel Xeon).", "melt and quench of the insulator on the channel with PET-MAD, 10 runs (282 atoms): 781 to 1,865 s each on 16 vCPUs (AMD EPYC, Intel Xeon).", "r²SCAN relaxation of the stack in the DFT code, 10 runs (372 atoms): 482 to 1,042 s each on 16 vCPUs (AMD EPYC, Intel Xeon)."]}